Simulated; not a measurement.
{"formula": "Sb4As3Se", "space_group": "Pm", "property": "optical response and colour of a metal", "method": {"name": "r²SCAN+rVV10", "program": "dft", "known_error": "In our tests on 21 metals, its reflectance near 633 nm missed the measured one by 4 percentage points in the median, but by 19 to 28 in copper, TiN and AuAl₂, and in an earlier test by 38 in VN."}, "notes": ["The spectrum is that of independent particles, without local fields or spin–orbit coupling. The free electrons' damping isn't calculated, but taken as 0.1 eV. The transitions between bands are smeared by 0.1 eV, and their lifetimes, which would smooth peaks and dips, are left out.", "A reflectance is a flat surface's at normal incidence, and the colour is that of its mirror reflection in daylight. They and ε are means over polarisations. The film is free-standing and has that mean ε, and the sunlight is AM1.5G. The sphere is far smaller than the wavelength, and a value for a range is a mean over photon energy.", "The lowest plasmon is taken as the first energy at which ε₁ rises through zero with an ε₂ under 2, or under 5 if that zero is sharp. The strongest peak of energy loss can lie far higher. Over 8 eV ε₁ often grazes zero, so the plasmon can be many eV wide, and another zero could have counted. Its energy hasn't been tested against measurement."], "structure": {"cell": {"a": 7.256, "b": 4, "c": 7.4, "beta": 107.05}, "sites": [["Sb", "1a", 0, 0, 0], ["Sb", "1a", 0.4799, 0, 0.4805], ["Sb", "1b", 0.0124, 0.5, 0.5008], ["Sb", "1b", 0.5093, 0.5, 0.0069], ["As", "1a", 0.2396, 0, 0.6985], ["As", "1a", 0.7414, 0, 0.2003], ["As", "1b", 0.2497, 0.5, 0.2132], ["Se", "1b", 0.7507, 0.5, 0.705]], "relaxed_in": "r²SCAN+rVV10", "starting_structure": "a calculated one from the Alexandria database"}, "values": {"unscreened_plasma_energy_of_free_electrons_eV": 4.62, "least_unscreened_plasma_energy_over_polarisations_eV": 3.18, "polarisation_of_plasmon_and_onset": "in the direction in which the crystal conducts best", "lowest_plasmon_eV": 17.42, "interband_onset_eV": null, "reflectance_percent": {"450 nm": 73, "550 nm": 74, "633 nm": 74, "650 nm": 74}, "permittivity_at_633_nm": {"ε1": -17, "ε2": 41}, "interband_ε2": {"0.5 eV": 80, "0.75 eV": 71, "1 eV": 61, "1.25 eV": 58, "1.5 eV": 57, "2 eV": 40, "3 eV": 14, "5 eV": 3.6}, "plasmonic_quality_−ε1/ε2_at_633_nm": 0.42, "colour_CIELAB": {"L*": 89, "a*": 0, "b*": 0, "C*": 1}, "sunlight_absorbed_by_an_opaque_piece_percent": 27, "daylight_through_a_10_nm_film_percent": 11, "width_of_hyperbolic_range_eV": 0.0, "absorption_of_a_small_sphere_in_water_um2_per_um3": {"400 to 700 nm": 8.1, "700 to 1350 nm": 2.2}, "mean_interband_ε2_from_800_to_2500_nm": 64}, "ground_state": {"method": "r²SCAN+rVV10", "program": "dft", "energy_above_hull_meV_per_atom": 76, "magnetic_order": "none"}, "notes_on_the_results": {"notes": ["The free electrons' plasma energy is 4.62 eV (5.8 at 40° from a, 4.4 along b and 3.2 at 22° from c). The plasmon is given for light polarised in the direction in which the crystal conducts best. With the transitions between bands, the lowest plasmon lies at 17.42 eV, where that polarisation's ε₁ rises through zero and ε₂, with the free electrons' part, is 0.24.", "Up to 8 eV, the mean ε₂ of the transitions between bands has a local peak of 5.1 at 6.1 eV. For light polarised in the direction in which the crystal conducts best, the ε₂ of the transitions between bands is already over 1 at 0.3 eV, the lowest energy that is looked at, so no onset is given. A clear window, in which it stays under 1 just above the plasmon, is looked for only where the plasmon lies under 5 eV.", "At 633 nm, depending on the polarisation, the reflectance runs from 71 to 77%, a contrast of 6 points.", "The absorption of a small sphere of it in water has no strong, clear peak between 0.5 and 5 eV, but rises to 143 μm² per μm³ by 5 eV. The sphere's plasmon needs ε₁ near −3.5 and a small ε₂.", "From 0.41 eV to 1.94 eV, ε₁ is negative for one polarisation and positive for another. But to count as hyperbolic it has to be larger in size than ε₂ in both, and no such range is 0.05 eV wide. Within that stretch it comes nearest at 1.49 eV, where ε is −26 + 59i along b and 23 + 52i at 16° from c."]}, "run_times": {"this_property": ["r²SCAN+rVV10 single point with independent-particle optics (8 atoms, 288 k-points, 57 empty bands): 13 min on 16 vCPUs (AMD EPYC)."]}}